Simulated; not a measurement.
{"title": "Infrared bands before and after a step. Co-reactant's ligand exchange, on α-cristobalite SiO₂(101) with 4.9 single silanols per nm²: first SiH₃(NiPr₂) binds at O–H and loses NiPr₂ as HNiPr₂; and in this step H₂O replaces the grafted group's H with OH, releasing H₂", "sort": "co-reactant's ligand exchange", "process": "Steps of this sort occur in a co-reactant's half-cycle of atomic layer deposition. These molecules and this surface are one of many combinations that were calculated for comparison, and need not be a working process.", "equation": "O–SiH₃* + H₂O → O–SiH₂(OH)* + H₂", "notation": "A star marks what is bound to the surface. The atoms before a grafted atom count the surface's hydrogens that its ligands have taken, and it may be bonded to more. NiPr₂ is diisopropylamido.", "surface": "α-cristobalite SiO₂(101) with 4.9 single silanols per nm², carrying the product of O–H* + SiH₃(NiPr₂) → O–SiH₃* + HNiPr₂. Its Si atom is bonded to one O of the face's own", "molecules": ["SiH₃(NiPr₂), (diisopropylamino)silane (DIPAS)", "H₂O, water", "H₂, hydrogen"], "series": [{"series": "on several surfaces: first SiH₃(NiPr₂) binds at X–H and loses NiPr₂ as HNiPr₂; and in this step H₂O replaces the grafted group's H with OH, releasing H₂", "what_changes": "the surface", "here": "α-cristobalite SiO₂(101) with 4.9 single silanols per nm²"}, {"series": "on α-cristobalite SiO₂(101) with 4.9 single silanols per nm²: first SiH₃(NiPr₂) binds at O–H and loses NiPr₂ as HNiPr₂; and in this step HY replaces the grafted group's H with Y, releasing H₂", "what_changes": "the molecule HY", "here": "H₂O"}], "method": {"structures": "The slab was cut from the bulk crystal, with two sheets of tetrahedra. Its lowest layers are held at the bulk's places, and their cut bonds are capped with H. Its top was annealed with the learned potential PET-MAD-S 1.6, and r²SCAN+rVV10 then chose among several forms. The cell has r²SCAN+rVV10's own lattice constants. A learned potential (or in a few steps a rule) proposed the step's product, and r²SCAN+rVV10 in our DFT code relaxed it and the surface before the step. Lower forms may exist. The periodic cell is 12.86 by 12.86 Å at 99°, with about 10 Å of vacuum along z. For this record each method relaxed all but the 40 held atoms again, in that same cell, by our quasi-Newton optimiser on VASP's forces, to 0.015 eV/Å unless a doubt says otherwise.", "dft": "Plane-wave PAW DFT in VASP 6.6.1, with a cutoff of 520 eV, the Γ point alone, Gaussian smearing of 0.01 eV, a dipole correction, and no spin unless a note says so. A value is r²SCAN+rVV10's unless it names another method.", "vibrations": "Each method's force constants are from central differences of its forces, at ±0.03 Å, or ±0.015 Å for an H on C, N, O, F or another H. Only the atoms whose positions are listed move: the added and the reacting groups, some other groups whose bond to H the step stretches, shortens or turns, and some of the atoms that hold them. The others are held in place, and atoms that a translation of the slab relates share their constants.", "bands": "A band gathers nearby modes with one assignment, and gives their summed intensity and their mean wavenumber, weighted by the intensities of r²SCAN+rVV10's modes. Another method's modes, and those with every moving H replaced by D, are matched by overlap, and left out where that is poor. Modes under 300 cm⁻¹ aren't given, nor the slab's own, nor most that are dark because like groups move out of phase. A band's coupling is the kinetic energy that the held neighbours would have as free masses, as a share of its own. It's stated from 4%, where the band is less sure, and the band is left out from 8%, or from 30% for a ligand's own motion. Some that are given still lie among the slab's own phonons, and would mix with them.", "assignments": "Our code makes the assignments, by each bond's share of the potential energy and the bends' kinetic energies. Shares are rough for bends, and for bonds in a ring or a bridge, so a name with a share under half is unsure too. “On” lists a group's bonded neighbours, and a dash says nothing of a bond's order. Symmetric and antisymmetric compare a bridge's bonds to like atoms, and otherwise the like bonds of the atom that is named first. A skeletal bend changes the directions of the named atom's bonds to heavy atoms. Its share is scaled down above 1100 cm⁻¹, where such motion is mostly recoil. A group is called hydrogen-bonded if its H points towards a C, N, O or F within 2.2 Å, and weakly so within 2.6 Å. Those limits are 2.3 and 2.9 Å for a heavier chalcogen or halogen, and 1.8 and 2.05 Å for a hydride. A force constant is the Cartesian one between the bond's two atoms, along the bond, and not a valence one.", "intensities": "An intensity is the usual double-harmonic one, per mole of cells, for only the named directions of the field. The normal one is from the slope of the whole cell's dipole, so it includes the slab's screening, and is that for a field in the vacuum. That slope is found from the forces in fields of ±0.1 V/Å in PBEsol, and otherwise from the displacements. The in-plane one sums both directions, from PBEsol's Born charges by perturbation theory, with no dipole correction. These are rough on so few k-points, and what their sum misses zero by is taken off the slab's own heavy atoms. ", "anharmonicity": "“With anharmonicity” is an estimate for stretches of H, which takes each bond as a Morse oscillator whose exponent is from DFT's forces at ±0.06 Å, with one exponent for all of a carbon's H. It's rough for hydrogen-bonded groups."}, "known_errors": ["Against 27 measured bands of groups on oxides and nitrides, mostly as powders or films, r²SCAN+rVV10's wavenumbers (with anharmonicity for stretches of H, and otherwise harmonic) are a median 1.5% off, or 27 cm⁻¹, with 11 too high. 25 are within 6%, and the worst is 9% off. Of 24 differences of 20 cm⁻¹ or more between like bands, 19 have the right sign, and their median error is 60%. 2 more measured bands couldn't be matched with a calculated one. 1 hadn't finished, and couldn't turn the verdict. That missed our marks, which were a median of 2.5%, nine in ten within 6%, four signs in five, and differences to 50%.", "Intensities weren't checked on surfaces. In 21 measured bands of 8 small gases, r²SCAN+rVV10's are a median 18% off, and lie between 0.7 and 1.6 times the measured ones, which are themselves unsure by 10 to 20%.", "The former's intensities of over 10 km/mol changed by a median of under 1% (at most 87%).", "The former's intensities of over 10 km/mol changed by a median 3% (at most 25%).", "Wavenumbers are unscaled, and are for this one structure at rest, with its periodic images moving in phase. Overtones, Fermi resonances, line widths, temperature, other conformers and sites, and coupling to groups that are held are all left out."], "before_the_step": {"moving_atoms": "Si₃H₄O₂", "modes_given": "12 of 27", "bands": [{"assignment": "O–H stretch of weakly hydrogen-bonded OH on Si", "at": "O106", "modes": 1, "harmonic_per_cm": {"r²SCAN+rVV10": 3764, "rev-vdW-DF2": 3631, "PBEsol": 3564}, "with_anharmonicity_per_cm": 3569, "harmonic_with_D_per_cm": 2742, "bond_Å": {"r²SCAN+rVV10": 0.963, "rev-vdW-DF2": 0.974, "PBEsol": 0.979}, "force_constant_eV_per_Å2": 48.5, "hydrogen_bond": "2.03 Å from H to H"}, {"assignment": "Si–H stretch of SiH₃ on O", "at": "Si112", "modes": 2, "harmonic_per_cm": {"r²SCAN+rVV10": 2242, "rev-vdW-DF2": 2178, "PBEsol": 2177}, "range_per_cm": [2234, 2248], "by_field_per_cm": {"normal": 2235, "in_plane": 2244}, "with_anharmonicity_per_cm": 2166, "harmonic_with_D_per_cm": 1615, "normal_intensity_km_per_mol": {"r²SCAN+rVV10": 40, "rev-vdW-DF2": 35, "PBEsol": 37}, "in_plane_intensity_km_per_mol": {"PBEsol": 140}, "bond_Å": {"r²SCAN+rVV10": 1.479, "rev-vdW-DF2": 1.489, "PBEsol": 1.493}, "force_constant_eV_per_Å2": 17.0}, {"assignment": "Si–H stretch of SiH₃ on O", "at": "Si112", "modes": 1, "harmonic_per_cm": {"r²SCAN+rVV10": 2197, "rev-vdW-DF2": 2127, "PBEsol": 2093}, "with_anharmonicity_per_cm": 2119, "harmonic_with_D_per_cm": 1574, "normal_intensity_km_per_mol": {"r²SCAN+rVV10": 0.1, "rev-vdW-DF2": 0.3, "PBEsol": 1.0}, "in_plane_intensity_km_per_mol": {"PBEsol": 230}, "bond_Å": {"r²SCAN+rVV10": 1.486, "rev-vdW-DF2": 1.497, "PBEsol": 1.507}, "force_constant_eV_per_Å2": 16.2}, {"assignment": "antisymmetric Si–O stretch of O on two Si", "at": "O98", "modes": 1, "harmonic_per_cm": {"r²SCAN+rVV10": 1162, "rev-vdW-DF2": 1121, "PBEsol": 1142}, "harmonic_with_D_per_cm": 1154, "bond_Å": {"r²SCAN+rVV10": 1.618, "rev-vdW-DF2": 1.631, "PBEsol": 1.625}, "force_constant_eV_per_Å2": 27.2}, {"assignment": "umbrella of SiH₃ on O", "at": "Si112", "modes": 1, "harmonic_per_cm": {"r²SCAN+rVV10": 996, "rev-vdW-DF2": 961, "PBEsol": 949}, "harmonic_with_D_per_cm": 773}, {"assignment": "antisymmetric deformation of SiH₃ on O", "at": "Si112", "modes": 2, "harmonic_per_cm": {"r²SCAN+rVV10": 963, "rev-vdW-DF2": 929, "PBEsol": 911}, "range_per_cm": [957, 971], "by_field_per_cm": {"normal": 957, "in_plane": 964}, "harmonic_with_D_per_cm": 695}, {"assignment": "Si–O stretch of OH on Si", "at": "O106", "share_percent": 68, "mixed_with": "motion of the slab's own bonds (21%)", "modes": 1, "harmonic_per_cm": {"r²SCAN+rVV10": 948, "rev-vdW-DF2": 919, "PBEsol": 928}, "harmonic_with_D_per_cm": 926, "bond_Å": {"r²SCAN+rVV10": 1.627, "rev-vdW-DF2": 1.642, "PBEsol": 1.638}, "force_constant_eV_per_Å2": 26.7}, {"assignment": "bend of OH on Si", "at": "O106", "share_percent": 61, "mixed_with": "Si–O stretch of OH on Si (21%)", "modes": 1, "harmonic_per_cm": {"r²SCAN+rVV10": 880, "rev-vdW-DF2": 861, "PBEsol": 869}}, {"assignment": "rock of SiH₃ on O", "at": "Si112", "share_percent": 70, "modes": 2, "harmonic_per_cm": {"r²SCAN+rVV10": 744, "rev-vdW-DF2": 715, "PBEsol": 706}, "range_per_cm": [732, 749], "harmonic_with_D_per_cm": 560}], "strongest_left_out_for_their_coupling": ["torsion of OH on Si"], "agreement": "rev-vdW-DF2's wavenumbers lie a mean 3.3% below r²SCAN+rVV10's, and it agrees on the order of 9 of 9 pairs of bands 20 to 200 cm⁻¹ apart. PBEsol's wavenumbers lie a mean 3.7% below r²SCAN+rVV10's, and it agrees on the order of 9 of 9 pairs of bands 20 to 200 cm⁻¹ apart.", "positions_Å": "Si74 1.16 10.61 11.12; Si82 1.31 15.46 11.52; O98 1.26 11.27 12.58; O106 0.97 14.81 12.98; H109 1.63 14.26 13.41; Si112 1.71 11.33 14.15; H113 2.36 12.64 14.39; H114 2.65 10.23 14.47; H115 0.50 11.23 14.99"}, "after_the_step": {"moving_atoms": "Si₃H₄O₃", "modes_given": "14 of 30", "bands": [{"assignment": "O–H stretch of hydrogen-bonded OH on Si", "at": "O116", "modes": 1, "harmonic_per_cm": {"r²SCAN+rVV10": 3600, "rev-vdW-DF2": 3478, "PBEsol": 3381}, "with_anharmonicity_per_cm": 3387, "harmonic_with_D_per_cm": 2621, "bond_Å": {"r²SCAN+rVV10": 0.973, "rev-vdW-DF2": 0.984, "PBEsol": 0.991}, "force_constant_eV_per_Å2": 44.2, "hydrogen_bond": "1.94 Å from H to O"}, {"assignment": "O–H stretch of hydrogen-bonded OH on Si", "at": "O106", "modes": 1, "harmonic_per_cm": {"r²SCAN+rVV10": 3431, "rev-vdW-DF2": 3285, "PBEsol": 3160}, "with_anharmonicity_per_cm": 3186, "harmonic_with_D_per_cm": 2503, "bond_Å": {"r²SCAN+rVV10": 0.979, "rev-vdW-DF2": 0.992, "PBEsol": 1.001}, "force_constant_eV_per_Å2": 41.1, "hydrogen_bond": "1.80 Å from H to O"}, {"assignment": "Si–H stretch of SiH₂ on two O", "at": "Si112", "modes": 2, "harmonic_per_cm": {"r²SCAN+rVV10": 2257, "rev-vdW-DF2": 2193, "PBEsol": 2190}, "range_per_cm": [2241, 2276], "with_anharmonicity_per_cm": 2182, "harmonic_with_D_per_cm": 1624, "normal_intensity_km_per_mol": {"r²SCAN+rVV10": 40, "rev-vdW-DF2": 35, "PBEsol": 36}, "in_plane_intensity_km_per_mol": {"PBEsol": 160}, "bond_Å": {"r²SCAN+rVV10": 1.475, "rev-vdW-DF2": 1.485, "PBEsol": 1.489}, "force_constant_eV_per_Å2": 17.2}, {"assignment": "antisymmetric Si–O stretch of O on two Si", "at": "O98", "modes": 1, "harmonic_per_cm": {"r²SCAN+rVV10": 1175, "rev-vdW-DF2": 1132, "PBEsol": 1146}, "harmonic_with_D_per_cm": 1170, "bond_Å": {"r²SCAN+rVV10": 1.613, "rev-vdW-DF2": 1.626, "PBEsol": 1.622}, "force_constant_eV_per_Å2": 27.3}, {"assignment": "bend of OH on Si", "at": "O106 O116", "modes": 1, "harmonic_per_cm": {"r²SCAN+rVV10": 1094, "rev-vdW-DF2": 1083, "PBEsol": 1122}, "harmonic_with_D_per_cm": 808, "normal_intensity_km_per_mol": {"r²SCAN+rVV10": 0.6, "rev-vdW-DF2": 0.0, "PBEsol": 4.6}}, {"assignment": "bend of OH on Si", "at": "O106 O116", "modes": 1, "harmonic_per_cm": {"r²SCAN+rVV10": 1032, "rev-vdW-DF2": 1012, "PBEsol": 1040}, "harmonic_with_D_per_cm": 781}, {"assignment": "scissor of SiH₂ on two O", "at": "Si112", "modes": 1, "harmonic_per_cm": {"r²SCAN+rVV10": 977, "rev-vdW-DF2": 943, "PBEsol": 927}}, {"assignment": "Si–O stretch of OH on Si", "at": "O106", "share_percent": 79, "modes": 1, "harmonic_per_cm": {"r²SCAN+rVV10": 959, "rev-vdW-DF2": 924, "PBEsol": 942}, "harmonic_with_D_per_cm": 957, "bond_Å": {"r²SCAN+rVV10": 1.616, "rev-vdW-DF2": 1.63, "PBEsol": 1.625}, "force_constant_eV_per_Å2": 28.1}, {"assignment": "wag of SiH₂ on two O", "at": "Si112", "share_percent": 64, "mixed_with": "Si–O stretch of OH on Si (18%)", "modes": 1, "harmonic_per_cm": {"r²SCAN+rVV10": 939, "rev-vdW-DF2": 900, "PBEsol": 892}}, {"assignment": "Si–O stretch of OH on Si", "at": "O116", "modes": 1, "harmonic_per_cm": {"r²SCAN+rVV10": 873, "rev-vdW-DF2": 835, "PBEsol": 842}, "harmonic_with_D_per_cm": 887, "bond_Å": {"r²SCAN+rVV10": 1.645, "rev-vdW-DF2": 1.662, "PBEsol": 1.658}, "force_constant_eV_per_Å2": 25.2}, {"assignment": "twist of SiH₂ on two O", "at": "Si112", "share_percent": 79, "modes": 1, "harmonic_per_cm": {"r²SCAN+rVV10": 780, "rev-vdW-DF2": 748, "PBEsol": 740}, "harmonic_with_D_per_cm": 571}, {"assignment": "rock of SiH₂ on two O", "at": "Si112", "share_percent": 54, "mixed_with": "bend of OH on Si (17%)", "modes": 1, "harmonic_per_cm": {"r²SCAN+rVV10": 657, "rev-vdW-DF2": 637, "PBEsol": 634}, "harmonic_with_D_per_cm": 495, "normal_intensity_km_per_mol": {"r²SCAN+rVV10": 0.0, "rev-vdW-DF2": 0.0, "PBEsol": 8.9}}, {"assignment": "torsion of OH on Si", "at": "O116", "coupling_percent": 6, "modes": 1, "harmonic_per_cm": {"r²SCAN+rVV10": 610, "rev-vdW-DF2": 604, "PBEsol": 642}, "harmonic_with_D_per_cm": 457}], "strongest_left_out_for_their_coupling": ["torsion of OH on Si", "skeletal bend at SiH₂ on two O"], "agreement": "rev-vdW-DF2's wavenumbers lie a mean 3.1% below r²SCAN+rVV10's, and it agrees on the order of 24 of 24 pairs of bands 20 to 200 cm⁻¹ apart. PBEsol's wavenumbers lie a mean 2.7% below r²SCAN+rVV10's, and it agrees on the order of 23 of 24 pairs of bands 20 to 200 cm⁻¹ apart.", "positions_Å": "Si74 1.15 10.57 11.11; Si82 1.33 15.46 11.55; O98 1.11 11.16 12.61; O106 0.99 14.82 12.99; H109 1.64 14.23 13.43; Si112 1.52 11.52 14.14; H114 2.19 10.35 14.74; H115 0.29 11.92 14.86; O116 2.51 12.83 14.17; H118 3.41 12.63 13.89"}, "difference_spectrum": {"about": "r²SCAN+rVV10's harmonic spectrum of the moving groups alone, after the step less before, for a field along the normal, with Gaussian lines 20 cm⁻¹ wide at half height. These are its largest peaks above 1130 cm⁻¹ that come from the bands given, each as the km/mol of one line of the same height. A band that only shifts makes a loss beside a gain, though one of the two can be too low or too weak to be listed. Gases aren't included. Nor are any groups that were held, whose intensities can change by as much or more, as an adsorbate screens or turns them.", "peaks": [{"per_cm": 3764, "mostly": "O–H stretch of weakly hydrogen-bonded OH on Si"}, {"per_cm": 3600, "mostly": "O–H stretch of hydrogen-bonded OH on Si"}, {"per_cm": 3431, "mostly": "O–H stretch of hydrogen-bonded OH on Si"}, {"per_cm": 2276, "gain": 19, "mostly": "Si–H stretch of SiH₂ on two O"}, {"per_cm": 2250, "gain": 4.0, "mostly": "Si–H stretch of SiH₂ on two O"}, {"per_cm": 2231, "mostly": "Si–H stretch of SiH₃ on O"}, {"per_cm": 1178, "mostly": "antisymmetric Si–O stretch of O on two Si"}, {"per_cm": 1158, "mostly": "antisymmetric Si–O stretch of O on two Si"}], "held_groups": "By PBEsol's forces in fields of ±0.1 V/Å, and with each bond as a local mode, the held bonds' stretches' summed normal intensity goes from 38 to 42 km/mol for 6 O–H."}, "run_times": ["r²SCAN+rVV10 relaxation in VASP, after a rough warm-up in PBEsol, 2 runs (115 to 116 atoms): 802 to 997 s each on 32 vCPUs (AMD EPYC, Intel Xeon).", "r²SCAN+rVV10 force constants and dipole derivatives by finite differences in VASP, after a rough warm-up in PBEsol, 8 runs (115 to 116 atoms): 1,191 to 8,861 s each on 32 vCPUs (AMD EPYC).", "rev-vdW-DF2 relaxation in VASP, after a rough warm-up in PBEsol, 2 runs (115 to 116 atoms): 1,059 to 1,835 s each on 16 vCPUs (AMD EPYC).", "rev-vdW-DF2 force constants and dipole derivatives by finite differences in VASP, after a rough warm-up in PBEsol, 7 runs (115 to 116 atoms): 1,127 to 7,359 s each on 16 vCPUs (AMD EPYC, Intel Xeon).", "PBEsol relaxation in VASP, after a rough warm-up in PBEsol, 2 runs (115 to 116 atoms): 679 to 995 s each on 16 vCPUs (Intel Xeon).", "PBEsol force constants and dipole derivatives by finite differences in VASP, after a rough warm-up in PBEsol, 7 runs (115 to 116 atoms): 633 to 3,391 s each on 16 vCPUs (AMD EPYC, Intel Xeon).", "PBEsol Born charges by perturbation theory in VASP, after a rough warm-up in PBEsol, 2 runs (115 to 116 atoms): 3,269 to 4,080 s each on 16 vCPUs (AMD EPYC).", "PBEsol forces in two fields along the normal in VASP, after a rough warm-up in PBEsol, 2 runs (115 to 116 atoms): 313 to 428 s each on 16 vCPUs (AMD EPYC)."]}